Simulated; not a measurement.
{"formula": "MgHgTe2", "space_group": "I-42d", "property": "point defect", "of": {"defect": "Al on Mg's site"}, "method": {"name": "r²SCAN+rVV10 supercell at one k-point, searched from several starting structures in PBEsol, corrected for its size, and set against HSE06's band edges", "program": "VASP 6.6.1, with our DFT code for the band edges and the permittivity, and pydefect 0.10.1 for the correction"}, "notes": ["Charges from +1 to −1 were calculated, in a supercell of 48 atoms whose images lie 12.1 Å apart. There, at one mean-value k-point, away from Γ, VASP relaxed eight defect structures with PBEsol, and then, with r²SCAN+rVV10, the best at each charge that the defect held. A relaxation stops, often at its first step in the second functional, once it is predicted to gain under 4 meV more in the first or 8 meV in the second, and that gain is counted. One that runs out of steps may have up to 50 meV left. The size correction (after Kumagai and Oba) uses a static permittivity of 12.3 to 13.8 by axis.", "Only the nearest neighbours are listed, so longer bonds may be left out.", "The remaining notes are on the crystal's structure and ground state.", "The gap in r²SCAN+rVV10 is typically 20 to 30% too narrow, by our tests.", "With spin–orbit coupling a gap in r²SCAN+rVV10 is usually too narrow, so it needn't be nearer the real one than the gap without."], "caution": "Some of these results are doubtful; see the notes after them.", "structure": {"cell": {"a": 6.464, "c": 13.029}, "sites": [["Mg", "4a", 0, 0, 0], ["Hg", "4b", 0, 0, 0.5], ["Te", "8d", 0.2431, 0.25, 0.125]], "relaxed_in": "r²SCAN+rVV10", "starting_structure": "a calculated one from the Alexandria database"}, "values": {"stable_charges": null, "transition_levels": null, "formation_energy_with_fermi_level_at_valence_band_top_eV": null, "formation_energy_with_fermi_level_in_mid_gap_eV": null}, "ground_state": {"method": "r²SCAN+rVV10", "program": "our DFT code", "energy_above_hull_meV_per_atom": 15, "magnetic_order": "none"}, "notes_on_the_results": {"notes": ["The band edges are HSE06's, by our DFT code, 1.6 eV apart. Aligned by the mean electrostatic potential, HSE06's valence-band top lies 0.24 eV below r²SCAN+rVV10's, and its conduction-band bottom 0.14 eV above r²SCAN+rVV10's, whose gap is 1.25 eV with the supercell's settings. These values leave out spin–orbit coupling, which narrows the ground state's gap by 0.24 eV. Unless it is said below, a deep level stays put while those edges move, so its depth changes by that edge's shift.", "The defect's levels aren't settled, since at a charge of −1 the whole cell rearranged. Started from the same rearrangement, the perfect supercell gains nothing that matters in PBEsol, so the rearrangement is the defect's own, and reaches too far for this cell.", "The study goes on without counting those runs of the defect, so none of the numbers below is settled. As the Fermi level rises through the gap, the defect's charge goes from +1 to 0. (+1/0) is shallow: no deeper state of its electron was found, and a hydrogen-like model with a calculated band mass of 0.14 free-electron masses binds it by roughly 0.012 eV.", "At a charge of +1, it has 4 Te at 2.65 Å, where Mg had 4 Te at 2.78 Å.", "Formation energy, not settled: 0.00 eV with the Fermi level in mid-gap (−0.82 eV at the valence-band top and 0.80 eV at the conduction-band bottom), under the conditions of growth that favour the defect most, with chemical potentials, counted from the elements at 0 K, of −0.95 eV for Al and −1.74 eV for Mg, in equilibrium with elemental Hg, solid HgTe from the Materials Project, solid MgTe from the Materials Project and solid HgAl₂Te₄ from the Materials Project. Where the energy is below zero, the defect would form until it had moved the Fermi level. These energies put the crystal 15 meV per atom above its competing phases of other formulas, which is within the functional's error, so it is taken as level with them, which narrows the chemical potentials' range or fixes them.", "At a charge of −1 at least one starting structure didn't settle, or rearranged the whole cell, and is left out.", "These further numbers aren't settled. Another state at a charge of −1 isn't counted, since the whole cell rearranged. If it is counted, then by r²SCAN+rVV10's own states, at +1, 0 and −1, the uncounted state at a charge of −1 misses being stable by 0.62 eV.", "Another form of this crystal is 3 meV per atom lower, so this one may be unstable to a distortion that this supercell can't hold."], "on_the_method": {"known_error": "Twenty donors' levels were 0.15 eV from measured ones on average, but the seven deeper than 0.1 eV were 0.4 off and the worst 1.4; formation energies were 0.5 eV off for Schottky and Frenkel pairs, nearly all in halides, and a like calculation of neutral oxygen vacancies was 0.8 eV off."}}, "run_times": {"this_property": ["Our DFT code, r²SCAN single point, 2 runs (8 atoms): 9 s (32 k-points) and 13 s (147 k-points) on 4 vCPUs (AMD EPYC).", "Our DFT code, r²SCAN single point with band energies, 3 runs (8 atoms): from 9 s (32 k-points, bands at 3 k-points) to 14 s (75 k-points, bands at 4 k-points) on 4 vCPUs (AMD EPYC), summing to 36 s.", "Our DFT code, HSE06 single point (8 atoms, 75 k-points): 50 s on 16 vCPUs (AMD EPYC).", "Our DFT code, r²SCAN DFPT Γ-point phonons, permittivity and Born charges with their ground state (8 atoms, 75 k-points, further k-points of its own for the field's response): 32 s on 16 vCPUs (AMD EPYC).", "pydefect, finite-size charge corrections, 12 runs: 2 to 3 s each on 4 vCPUs (AMD EPYC), summing to 30 s.", "Its runs, timed or not, include those on the perfect crystal, and any on an element, but not those behind its hull of competing phases."]}}